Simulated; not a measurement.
{"formula": "TaWO6", "space_group": "Fm-3m", "property": "orbital make-up of the electronic states", "method": {"name": "r²SCAN, with Löwdin's projections of the states", "program": "our DFT code", "known_error": "In our tests on 61 crystals, our DFT code and VASP agreed within 0.05 eV on a centre and 1 point on a share nine times in ten, but another choice of orbitals often changes a share by 10 to 60% of itself, and typically moves a centre by 0.1 eV, or by 0.3 for an early metal's d and 0.7 for a metal's p."}, "notes": ["Our DFT code projects the states on free atoms' orbitals, made orthogonal by Löwdin's method, and our own script averages over energy, so counts and shares are approximate.", "A shell's centre is the mean energy of the middle 80% of its filled states, over all its element's atoms, and its marks are the means around their 10% and 90% points. Its count includes its share of the bonds, so a formally empty shell has one too.", "What a shell has below the lowest energy that is counted, as in the 2s bands of N, O and F, is left out, so its count can be short.", "Energies are from the Fermi level, and states are counted down to −12 eV. A shell may have gaps between its marks, so its centre is a mean and needn't be a level. Weight in a distant band can pull a mark far out, and the centre too.", "Densities of states are of both spins, and are converged to about 5%, except beside narrow peaks and in dips. Those at the Fermi level are averaged over about 0.1 eV, so beside a steep edge they take in its tail.", "The rest of the states lies in shells that aren't named, such as most elements' outer s, or in no orbital, as between the atoms. Most metals' empty p shells aren't projected on, so their neighbours' counts and shares take in part of that weight.", "These states are calculated without spin–orbit coupling, which would split Ta 5d and W 5d.", "The remaining notes are on the crystal's structure and ground state.", "Without a U, r²SCAN can turn an insulating oxide or halide with moments into a metal.", "r²SCAN can give a metal moments that are too large, or that the real one lacks, and can choose the wrong order."], "values": {"filled_shells": {"Ta 5d": {"electrons_per_atom": 2.2, "centre_eV": -3.77, "lower_mark_eV": -6.2, "upper_mark_eV": -1.9}, "W 5d": {"electrons_per_atom": 3.0, "centre_eV": -4.41, "lower_mark_eV": -6.2, "upper_mark_eV": -2.7}, "O 2p": {"electrons_per_atom": 4.8, "centre_eV": -2.54, "lower_mark_eV": -5.4, "upper_mark_eV": -0.6}}, "states_at_the_fermi_level_per_eV_per_atom": 0.32, "mean_states_per_eV_per_atom_in_ranges_from_the_fermi_level": {"−1.5 to 0 eV": 0.87, "−0.3 to 0 eV": 0.47, "0 to 0.3 eV": 0.3, "0 to 1.5 eV": 0.083}, "shares_at_the_fermi_level_percent": {"O 2p": 99, "the rest": 1}, "states_at_the_fermi_level_per_eV_per_atom_of_its_element": {"Ta 5d": 0.005, "W 5d": 0.002, "O 2p": 0.43}}, "structure": {"cell": {"a": 7.719}, "sites": [["Ta", "4a", 0, 0, 0], ["W", "4b", 0.5, 0.5, 0.5], ["O", "24e", 0.2544, 0, 0]], "relaxed_in": "r²SCAN", "starting_structure": "a calculated one from the Alexandria database"}, "ground_state": {"method": "r²SCAN", "program": "our DFT code", "energy_above_hull_meV_per_atom": 160, "magnetic_order": "ferromagnetic"}, "notes_on_the_results": {"notes": ["Within 1.5 eV of the Fermi level the density of states, per eV and atom and averaged over about 0.1 eV, is highest (1.23) at −1.25 eV. It stays above half of that from −1.93 to −0.23 eV, which reaches beyond those 1.5 eV. Within 1.5 eV of the Fermi level it is lowest (0.000) at +1.25 eV."]}, "run_times": {"this_property": ["Our DFT code, r²SCAN single point with density of states (8 atoms, 8×8×8 k-mesh, 15×15×15 k-mesh for the density of states, spin-polarised): 12 s on 16 vCPUs (AMD EPYC)."]}}